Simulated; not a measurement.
{"formula": "NiMo3S4", "space_group": "P-1", "property": "band gap", "method": {"name": "HSE06, without phonons or spin–orbit coupling", "program": "dft", "known_error": "In our tests HSE06 left no gap in two magnets that are measured to have one of about 1 eV or more."}, "notes": ["The calculation keeps the crystal's symmetry, so it could miss a gap that needs orbitals or charges to order, or atoms to pair.", "The remaining notes are on the crystal's structure and ground state.", "Without a U, r²SCAN can turn an insulating sulfide or selenide with moments into a metal, as r²SCAN did GaV₄S₈ in our tests, though most such metals had no gap in HSE06 either.", "r²SCAN can give a metal moments that are too large, or that the real one lacks, and can choose the wrong order."], "structure": {"cell": {"a": 6.422, "b": 6.539, "c": 6.501, "alpha": 97.26, "beta": 97.45, "gamma": 92.62}, "sites": [["Ni", "2i", 0.1554, 0.4083, 0.4415], ["Mo", "2i", 0.2239, 0.0441, 0.908], ["Mo", "2i", 0.4076, 0.7203, 0.0354], ["Mo", "2i", 0.4592, 0.0982, 0.2836], ["S", "2i", 0.1413, 0.8812, 0.2168], ["S", "2i", 0.197, 0.6904, 0.6906], ["S", "2i", 0.2709, 0.3756, 0.1252], ["S", "2i", 0.3615, 0.2193, 0.6379]], "relaxed_in": "r²SCAN", "starting_structure": "a calculated one from the Alexandria database"}, "values": {"band_gap_eV": 0.0, "sizes_of_the_largest_moments_within_atomic_spheres_μB": {"Ni": 1.07}}, "ground_state": {"method": "r²SCAN", "program": "dft", "energy_above_hull_meV_per_atom": 45, "band_gap_eV": 0.0, "magnetic_order": "antiferromagnetic"}, "run_times": {"this_property": ["HSE06 single point with band energies, 2 runs (32 atoms, 24 k-points, bands at 11 k-points, spin-polarised): 3.2 to 7.8 min each on 32 vCPUs (Intel Xeon).", "PBEsol+U single point, 6 runs (32 atoms, 6 k-points, spin-polarised): 21 to 32 s each on 4 vCPUs (Intel Xeon), summing to 2.6 min.", "PBEsol+U search for the lowest filling of the orbitals (32 atoms, 6 k-points, spin-polarised, light settings): 5.5 min on 4 vCPUs (Intel Xeon).", "PBEsol+U single point (32 atoms, 6 k-points, spin-polarised): 67 s on 4 vCPUs (Intel Xeon).", "Together these used 6.5 vCPU-hours."]}}